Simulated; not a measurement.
{"formula": "PbO", "space_group": "Pbcm", "property": "point defect", "of": {"defect": "Tl on Pb's site"}, "method": {"name": "r²SCAN+rVV10 supercell at one k-point, searched from several starting structures in PBEsol, corrected for its size, and set against HSE06's band edges", "program": "VASP 6.6.1, with our DFT code for the band edges and the permittivity, and pydefect 0.10.1 for the correction", "known_error": "Twenty-four acceptors' levels were 0.26 eV from measured ones on average, and mostly too deep, and localised holes were up to 0.8 eV too deep; formation energies were 0.5 eV off for Schottky and Frenkel pairs, nearly all in halides, and a like calculation of neutral oxygen vacancies was 0.8 eV off."}, "notes": ["Spin–orbit coupling is left out, and could move a level in the 6p shell of Tl by half an eV or more, though hardly one in its 6s shell.", "The remaining notes are on the crystal's structure and ground state.", "The crystal's relaxation began in space group Pca2_1 with 8 atoms in the primitive cell, and ended within 0.03 Å of the higher symmetry of space group Pbcm.", "The gap in r²SCAN+rVV10 is typically 20 to 30% too narrow, by our tests.", "With spin–orbit coupling a gap in r²SCAN+rVV10 is usually too narrow, so it needn't be nearer the real one than the gap without."], "caution": "Some of these results are doubtful; see the notes after them.", "structure": {"cell": {"a": 5.93, "b": 5.508, "c": 4.706}, "sites": [["Pb", "4d", 0.2298, 0.0109, 0.25], ["O", "4d", 0.1329, 0.407, 0.25]], "relaxed_in": "r²SCAN+rVV10", "starting_structure": "a calculated one from the Materials Project"}, "values": {"host_band_gap_eV": 2.96, "stable_charges": [1, 0, -1], "transition_levels": [{"charges": "+1/0", "above_valence_band_eV": 0.84, "below_conduction_band_eV": 2.11}, {"charges": "0/-1", "above_valence_band_eV": 0.94, "below_conduction_band_eV": 2.01, "kind": "hole localised at the defect"}], "formation_energy_with_fermi_level_at_valence_band_top_eV": {"+1": -0.05, "0": 0.8, "-1": 1.74}, "formation_energy_with_fermi_level_in_mid_gap_eV": 0.26, "growth_for_these_energies": {"favours_the_defect": "most", "chemical_potentials_from_elements_at_0_K_eV": {"Tl": -0.51, "Pb": -1.43}, "in_equilibrium_with": ["O₂ gas at 1000 K and 1 bar", "solid Tl₄O₃ from the Materials Project"]}, "unpaired_electrons": {"+1": 0, "0": 1, "-1": 0}}, "ground_state": {"method": "r²SCAN+rVV10", "program": "our DFT code", "energy_above_hull_meV_per_atom": 0, "magnetic_order": "none"}, "notes_on_the_results": {"notes": ["Charges from +1 to −1 were calculated, in a supercell of 64 atoms whose images lie 11.1 Å apart. There, at one mean-value k-point, away from Γ, VASP relaxed eight defect structures with PBEsol, and then, with r²SCAN+rVV10, the best at each charge that the defect held. A relaxation stops, often at its first step in the second functional, once it is predicted to gain under 4 meV more in the first or 8 meV in the second, and that gain is counted. One that runs out of steps may have up to 50 meV left. The size correction (after Kumagai and Oba) uses a static permittivity of 9 to over 200 by axis.", "Aligned by the mean electrostatic potential, HSE06's valence-band top lies 0.39 eV below r²SCAN+rVV10's, and its conduction-band bottom 0.15 eV above r²SCAN+rVV10's, whose gap is 2.42 eV with the supercell's settings. These values leave out spin–orbit coupling, which narrows the ground state's gap by 0.12 eV. Unless it is said below, a deep level stays put while those edges move, so its depth changes by that edge's shift.", "At the level (0/−1) the hole is localised on a single Tl (one with 4 O neighbours). Its energy is taken from the orbital that it empties, in the distorted cell with that orbital filled, since r²SCAN would spread it out, and moves with the valence-band top from r²SCAN to HSE06. In our tests holes that spread this far over their neighbours came out 0.2 to 0.3 eV too deep in a cell of the usual size.", "At a charge of −1, it has 4 O at 2.49 to 2.63 Å, where Pb had 4 O at 2.23 to 2.46 Å. At a charge of +1, it has 4 O at 2.14 to 2.20 Å, where Pb had 4 O at 2.23 to 2.46 Å, and lies 0.4 Å off the site. At a charge of 0 the defect has the localised hole. 37% of its orbital is on one Tl, with 42% in all on four O nearby. The Tl's 4 bonds to O, of 2.49 to 2.63 Å, shorten by 0.21 Å. The Tl moves 0.31 Å relative to those neighbours.", "The following capture's numbers are only for information, and aren't settled, since the carrier is loosely trapped, and in GaN such a one's emission came out 0.8 eV too low. At a charge of 0 the defect can capture an electron from the conduction-band bottom, which frees 2.01 eV. The atoms then move, by 4.9 amu^½ Å in mass-weighted distance, and give 0.81 eV to phonons, so the emission peaks at 1.20 eV. Of that relaxation, 0.23 eV is the correction for the cell's size, mostly for the ions' polarisation beyond it. The motion and its forces are only those within the cell. By the forces that set off that motion, the phonons' mean energy is 39 meV, and so the Huang–Rhys factor is 21. That makes the band 0.42 eV wide at half its height in the cold, and 0.53 eV at 300 K. The two states' parabolas cross 0.44 eV up, which is the classical barrier to capture without light. Any error in HSE06's gap passes into these energies.", "By this method a hole also traps itself in the perfect crystal, by perhaps 0.27 eV, so no more than the rest of its depth binds it to the defect.", "O₂ is taken as no richer than at 1000 K and 1 bar, and all else is at 0 K. With the Fermi level less than 0.05 eV above the valence-band top, or less than 1.21 eV below the conduction-band bottom, its energy is below zero, so it would form until it had pushed the Fermi level back.", "The charge 0 is stable by only 0.05 eV, which is within this method's error, so it may not be stable at all. Only the nearest neighbours are listed, so longer bonds may be left out. In such a compound of Pb, HSE06's gap may be too wide as well as too narrow, and the levels' depths err with it. The edges' error also passes into the formation energies of charged states, and of those with a shallow or localised carrier."]}, "run_times": {"this_property": ["Our DFT code, r²SCAN single point, 2 runs (8 atoms): 5 s (72 k-points) and 8 s (240 k-points) on 4 vCPUs (AMD EPYC 9R45).", "Our DFT code, r²SCAN single point with band energies, 4 runs (8 atoms): from 6 s (72 k-points, bands at 15 k-points) to 11 s (72 k-points, bands at 91 k-points) on 4 vCPUs, summing to 37 s.", "Our DFT code, r²SCAN single point with band energies (8 atoms, 72 k-points, bands at 49 k-points): 4 s on 16 vCPUs (AMD EPYC).", "Our DFT code, HSE06 single point with band energies (8 atoms, 64 k-points, bands at 5 k-points): 53 s on 16 vCPUs (AMD EPYC).", "Our DFT code, r²SCAN DFPT Γ-point phonons, permittivity and Born charges with their ground state (8 atoms, 96 k-points, further k-points of its own for the field's response): 1.8 min on 4 vCPUs (Intel Xeon Platinum 8375C).", "Our DFT code, r²SCAN DFPT Γ-point phonons with their ground state (8 atoms, 384 k-points): 72 s on 4 vCPUs (AMD EPYC 9R45).", "pydefect, finite-size charge corrections, 14 runs: 2 to 4 s each on 4 vCPUs, summing to 49 s.", "Its runs, timed or not, include those on the perfect crystal, and any on an element, but not those behind its hull of competing phases."]}}